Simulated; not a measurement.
{"material": "amorphous SiO₂/largely crystalline HfO₂ with an oxide layer of 75% Sc and 25% Gd", "family": "dipole layers between amorphous silica and largely crystalline hafnia", "design": {"dopant": "Sc", "codopant": "Gd", "share": 25}, "added_cations_1e14_per_cm2": {"Gd": 1.81, "Sc": 5.44}, "method": "Learned potentials made this structure. NEP89 quenched the two films, and PET-MAD relaxed them, and then, with every mass set to 25 u, melted the middle of the stack at 5000 K, held it at 3200 K for 4.5 ps, cooled it to 1400 K in 9 ps and then to 100 K, and relaxed it. r²SCAN in VASP at 420 eV (PAW, Γ point, dipole correction) then relaxed it for up to 12 steps, towards 0.12 eV/Å. Atoms tagged 0 stayed where the potentials put them, and those tagged 2 moved as one body. A threshold shift is the vacuum step of a blank, which is the same stack with a layer of HfO₂, less this stack's. The learned potential is poor for open 4f shells, so it melted Y in place of Gd, and only the DFT relaxation tells the two apart. There Gd is trivalent, with its 4f electrons held in the core, so their levels are left out of the gap. Our DFT code has no PAW file of Eu, Gd or Yb with 4f in the core, so VASP calculated these cells. The undoped ones are our DFT code's.", "check_against_measurements": "This method missed its check: for six elements, differences between mean shifts were 0.32 V off, where 0.25 was allowed and predicting no change gives 0.44. That supports a large change's direction, and not its size. The other quantities are unchecked. Measured with Gd alone, in other stacks: about −0.35 V from a cap of unknown dose, though +0.11 V without the gate's silicon overlayer (Caraveo-Frescas et al., Applied Physics Letters, 2012). Measured with Sc alone, in other stacks: −0.05 V for a whole film of its oxide, with fixed charge taken out (Adachi et al., ECS Transactions 11(4), 157, 2007).", "limits": "There is no silicon channel, gate metal or fixed charge, and the layer was put at the interface by hand. The potentials have no explicit long-range electrostatics. PET-MAD's energies favour large dipoles more than r²SCAN's do, so it probably exaggerates differences between layers. The slab's free faces can set its gap. The melt's height is fixed by an assumed volume for each oxide, which the added thickness mostly repeats.", "note": "This is one small glass. Its step scatters from glass to glass by 0.6 to 1.2 V, depending on the layer, so only the mean of many is a prediction. A state's shares are of its weight inside VASP's PAW spheres, and another division would give other shares.", "zero_of_the_shifts": "The blank only adds HfO₂ to HfO₂, which should shift nothing, yet its vacuum step lies 0.26 ± 0.05 V from that of the stack with no layer, for an unknown cause. So the zero of these shifts is unsure by about that much, and those from the blank were mostly more negative than the measured ones.", "threshold_shift_of_all_cells_V": {"mean": -0.302, "standard_error": 0.073, "cells": 128, "mean_from_the_stack_with_no_layer": -0.037}, "r2SCAN": {"vacuum_step_hafnia_less_silica_eV": -1.298, "slab_gap_eV": 4.105, "highest_filled_state_shares": {"O": 0.89, "Si": 0.0, "Hf": 0.1, "Sc": 0.0, "Gd": 0.01}, "lowest_empty_state_shares": {"O": 0.13, "Si": 0.0, "Hf": 0.53, "Sc": 0.3, "Gd": 0.03}, "threshold_shift_V": 0.55, "largest_force_left_eV_per_angstrom": 0.271, "dopants": {"Gd": {"effective_coordination_number": 4.66, "oxygen_bond_angstrom": 2.263, "share_of_its_oxygens_on_Si": 0.2, "share_of_its_oxygens_on_Hf": 0.9}, "Sc": {"effective_coordination_number": 4.67, "oxygen_bond_angstrom": 2.071, "share_of_its_oxygens_on_Si": 0.48, "share_of_its_oxygens_on_Hf": 0.52}}, "Si_O_Si_bridges": 41, "oxygens_on_one_Si": 14, "O_O_bonds": 0}, "structure_from_the_learned_potentials": {"cell_angstrom": [10.5, 10.5, 28.0], "elements": "O Si Si O Si Si O O O O O O O O Si Si O Si O O Si O Si O O O O O O O O O Si Si Si Si O Si O O O O O O O O O Si Si Si O O Si O Si Si Si O O Si O Si O O O O O O O O Si O O O O Hf O Hf Hf O O Hf O O Hf O O O O O O O O O Hf O O O O Hf Hf O Hf Hf Hf O O Hf O Hf O O Hf Hf Hf O Hf O Hf Hf O Hf O O O O O O O O O O O O Hf O O Hf O O Hf Hf O O Sc O O O Gd O Sc Sc O O Gd Sc O O Sc O O Sc O O", "tags": "00111101010010011110101010000111100000111001111110000100010111100000100121211221211121122222111212121221122221222221121211111112212111122221121211111111111111111111", "positions_angstrom": [[3.792, 8.636, 7.453], [7.759, 6.128, 5.72], [9.669, 1.042, 9.174], [8.618, 1.319, 10.384], [10.414, 8.766, 8.634], [1.496, 10.352, 10.482], [2.529, 9.743, 5.524], [4.138, 4.992, 9.635], [0.84, 8.974, 7.327], [9.644, 7.39, 8.668], [9.82, 1.981, 7.855], [0.315, 0.647, 5.835], [0.932, 8.957, 9.893], [5.934, 2.507, 5.429], [5.158, 8.145, 8.194], [7.463, 0.354, 11.119], [6.684, 7.74, 14.297], [3.155, 1.304, 8.813], [8.097, 9.64, 11.956], [5.305, 6.587, 7.812], [1.793, 8.831, 12.853], [7.894, 6.068, 7.331], [3.434, 3.806, 10.476], [7.062, 10.428, 5.383], [6.211, 2.703, 9.805], [6.581, 5.103, 5.271], [7.075, 1.338, 7.581], [5.059, 8.904, 5.146], [7.426, 7.683, 5.311], [4.803, 8.315, 9.776], [2.771, 7.86, 11.817], [6.431, 0.114, 9.853], [6.087, 2.836, 11.44], [0.003, 4.905, 5.858], [1.467, 10.311, 6.608], [2.9, 5.617, 5.653], [6.392, 8.9, 7.451], [5.436, 4.038, 5.737], [8.851, 9.114, 15.034], [2.433, 4.455, 11.539], [8.69, 5.124, 9.672], [0.161, 3.307, 5.705], [8.515, 2.015, 5.532], [6.694, 1.456, 12.081], [1.417, 10.209, 12.083], [2.819, 2.771, 9.412], [4.895, 9.21, 12.357], [9.178, 5.345, 11.25], [6.098, 1.374, 8.857], [7.073, 1.446, 5.963], [10.377, 5.223, 7.457], [4.625, 1.343, 8.161], [3.629, 8.592, 5.817], [4.404, 2.981, 11.574], [6.535, 8.962, 5.812], [9.963, 1.967, 6.235], [4.356, 5.309, 8.076], [0.569, 1.094, 10.021], [9.2, 5.596, 5.137], [9.614, 10.448, 15.58], [3.008, 0.216, 10.024], [4.457, 8.04, 11.346], [9.381, 10.02, 8.675], [1.372, 5.433, 5.185], [4.016, 4.548, 5.066], [2.956, 5.472, 7.278], [5.168, 4.098, 7.352], [2.117, 0.875, 7.682], [0.358, 0.46, 14.689], [3.246, 7.139, 5.245], [9.157, 5.873, 8.31], [9.593, 3.991, 12.028], [4.518, 7.645, 22.934], [1.085, 1.285, 19.018], [1.02, 10.46, 22.89], [4.64, 8.08, 17.632], [4.58, 0.08, 15.173], [1.02, 3.84, 21.4], [4.52, 9.091, 21.412], [0.97, 4.149, 19.29], [6.272, 5.255, 20.918], [2.723, 5.132, 18.833], [8.178, 9.531, 19.321], [4.457, 3.944, 19.22], [4.519, 3.839, 21.402], [9.452, 3.508, 14.926], [1.826, 2.194, 13.491], [6.272, 0.004, 20.928], [1.019, 5.205, 22.875], [8.017, 10.459, 22.889], [8.022, 5.206, 22.875], [2.77, 5.253, 20.919], [1.24, 6.669, 16.13], [6.642, 4.097, 12.201], [2.754, 0.253, 18.658], [8.017, 2.401, 22.93], [6.541, 6.424, 17.276], [8.017, 7.646, 22.933], [6.362, 9.042, 17.008], [6.268, 6.501, 22.505], [7.776, 7.654, 16.277], [4.517, 2.399, 22.933], [1.02, 9.093, 21.415], [2.632, 0.859, 14.888], [8.359, 2.896, 16.751], [2.77, 2.725, 21.117], [9.77, 7.978, 21.123], [8.019, 9.092, 21.414], [9.768, 0.005, 20.933], [6.146, 4.981, 18.616], [6.268, 7.978, 21.122], [2.769, 0.006, 20.93], [9.768, 6.5, 22.505], [9.768, 1.258, 22.514], [2.769, 6.501, 22.505], [9.376, 7.158, 17.613], [9.917, 5.462, 18.852], [1.019, 2.401, 22.929], [9.88, 0.303, 18.928], [6.269, 1.254, 22.512], [4.181, 7.523, 15.695], [0.839, 8.117, 17.562], [8.179, 6.357, 12.142], [4.587, 9.32, 19.24], [1.22, 6.591, 18.814], [3.092, 4.498, 16.927], [8.439, 1.636, 18.3], [9.768, 2.726, 21.119], [4.523, 10.457, 22.886], [8.863, 6.472, 14.904], [4.52, 5.205, 22.875], [4.359, 5.217, 14.031], [2.501, 1.285, 16.787], [0.87, 9.237, 19.285], [4.877, 8.91, 14.349], [9.77, 5.253, 20.917], [6.267, 2.726, 21.118], [8.018, 3.84, 21.4], [2.77, 7.979, 21.122], [2.726, 9.003, 17.44], [10.345, 5.311, 15.349], [2.769, 1.256, 22.512], [4.346, 6.433, 18.669], [1.019, 7.646, 22.934], [8.643, 8.073, 13.181], [1.517, 5.068, 14.073], [5.115, 6.656, 11.759], [3.893, 2.538, 14.949], [6.438, 0.166, 18.69], [2.694, 9.276, 14.113], [1.475, 6.106, 12.202], [4.148, 2.679, 16.93], [6.428, 3.482, 17.126], [4.492, 1.294, 18.367], [10.183, 2.345, 13.273], [6.206, 5.817, 13.063], [8.035, 4.516, 19.197], [10.192, 9.905, 17.042], [3.248, 3.618, 13.4], [0.044, 6.196, 11.035], [8.539, 1.163, 15.704], [3.067, 5.864, 15.419], [0.53, 7.876, 13.137], [9.761, 4.418, 17.144]]}, "structure_after_r2SCAN": {"cell_angstrom": [10.5, 10.5, 28.0], "elements": "O Si Si O Si Si O O O O O O O O Si Si O Si O O Si O Si O O O O O O O O O Si Si Si Si O Si O O O O O O O O O Si Si Si O O Si O Si Si Si O O Si O Si O O O O O O O O Si O O O O Hf O Hf Hf O O Hf O O Hf O O O O O O O O O Hf O O O O Hf Hf O Hf Hf Hf O O Hf O Hf O O Hf Hf Hf O Hf O Hf Hf O Hf O O O O O O O O O O O O Hf O O Hf O O Hf Hf O O Sc O O O Gd O Sc Sc O O Gd Sc O O Sc O O Sc O O", "tags": "00111101010010011110101010000111100000111001111110000100010111100000100121211221211121122222111212121221122221222221121211111112212111122221121211111111111111111111", "positions_angstrom": [[3.792, 8.636, 7.453], [7.759, 6.128, 5.72], [9.685, 1.057, 9.177], [8.626, 1.391, 10.35], [10.425, 8.767, 8.644], [1.52, 10.364, 10.483], [2.529, 9.743, 5.524], [4.174, 5.013, 9.635], [0.84, 8.974, 7.327], [9.643, 7.398, 8.655], [9.82, 1.981, 7.855], [0.315, 0.647, 5.835], [0.947, 8.967, 9.906], [5.934, 2.507, 5.429], [5.158, 8.145, 8.194], [7.498, 0.421, 11.11], [6.987, 7.935, 14.208], [3.159, 1.309, 8.806], [8.189, 9.725, 11.926], [5.305, 6.587, 7.812], [1.996, 8.946, 12.882], [7.894, 6.068, 7.331], [3.466, 3.82, 10.456], [7.062, 10.428, 5.383], [6.236, 2.739, 9.764], [6.581, 5.103, 5.271], [7.075, 1.338, 7.581], [5.059, 8.904, 5.146], [7.426, 7.683, 5.311], [4.85, 8.383, 9.749], [2.953, 7.999, 11.802], [6.454, 0.147, 9.86], [6.15, 2.901, 11.396], [0.003, 4.905, 5.858], [1.467, 10.311, 6.608], [2.9, 5.617, 5.653], [6.392, 8.9, 7.451], [5.436, 4.038, 5.737], [9.128, 9.358, 14.945], [2.486, 4.507, 11.508], [8.741, 5.145, 9.69], [0.161, 3.307, 5.705], [8.515, 2.015, 5.532], [6.731, 1.527, 12.066], [1.501, 10.272, 12.088], [2.834, 2.78, 9.409], [5.11, 9.362, 12.268], [9.31, 5.387, 11.23], [6.102, 1.388, 8.852], [7.073, 1.446, 5.963], [10.377, 5.223, 7.457], [4.625, 1.343, 8.161], [3.629, 8.592, 5.817], [4.473, 3.044, 11.545], [6.535, 8.962, 5.812], [9.963, 1.967, 6.235], [4.356, 5.309, 8.076], [0.583, 1.101, 10.032], [9.2, 5.596, 5.137], [9.987, 10.626, 15.482], [3.03, 0.223, 10.014], [4.613, 8.159, 11.328], [9.4, 10.029, 8.696], [1.372, 5.433, 5.185], [4.016, 4.548, 5.066], [2.956, 5.472, 7.278], [5.168, 4.098, 7.352], [2.117, 0.875, 7.682], [0.787, 0.491, 14.618], [3.246, 7.139, 5.245], [9.157, 5.873, 8.31], [9.74, 4.023, 11.968], [4.955, 7.986, 22.804], [1.488, 1.572, 18.886], [1.458, 10.8, 22.759], [5.018, 8.368, 17.522], [4.908, 0.263, 15.07], [1.457, 4.18, 21.269], [4.958, 9.432, 21.282], [1.406, 4.453, 19.178], [6.71, 5.595, 20.787], [3.16, 5.425, 18.73], [8.612, 9.831, 19.208], [4.893, 4.26, 19.124], [4.957, 4.18, 21.271], [9.77, 3.838, 14.818], [2.05, 2.352, 13.472], [6.709, 0.345, 20.797], [1.456, 5.546, 22.744], [8.455, 10.8, 22.758], [8.459, 5.547, 22.744], [3.208, 5.594, 20.788], [1.595, 6.948, 16.032], [6.738, 4.179, 12.107], [3.136, 0.518, 18.553], [8.455, 2.742, 22.8], [6.963, 6.672, 17.191], [8.455, 7.987, 22.802], [6.744, 9.297, 16.898], [6.706, 6.842, 22.374], [8.175, 7.912, 16.246], [4.955, 2.74, 22.802], [1.457, 9.434, 21.284], [2.951, 1.012, 14.794], [8.782, 3.184, 16.608], [3.208, 3.066, 20.986], [10.207, 8.319, 20.992], [8.457, 9.433, 21.282], [10.206, 0.346, 20.802], [6.578, 5.24, 18.504], [6.706, 8.319, 20.991], [3.206, 0.346, 20.799], [10.206, 6.841, 22.374], [10.205, 1.599, 22.383], [3.207, 6.842, 22.374], [9.781, 7.407, 17.53], [10.353, 5.727, 18.745], [1.457, 2.742, 22.798], [10.297, 0.589, 18.808], [6.706, 1.595, 22.38], [4.556, 7.75, 15.619], [1.251, 8.387, 17.468], [8.353, 6.408, 12.144], [4.982, 9.616, 19.119], [1.647, 6.869, 18.689], [3.463, 4.74, 16.837], [8.885, 1.902, 18.118], [10.206, 3.067, 20.988], [4.961, 10.798, 22.756], [9.183, 6.729, 14.864], [4.958, 5.546, 22.744], [4.649, 5.369, 13.987], [2.864, 1.481, 16.673], [1.306, 9.543, 19.161], [5.201, 9.104, 14.249], [10.208, 5.594, 20.786], [6.705, 3.067, 20.987], [8.456, 4.181, 21.269], [3.208, 8.32, 20.992], [3.115, 9.262, 17.322], [10.696, 5.6, 15.27], [3.207, 1.597, 22.381], [4.746, 6.718, 18.529], [1.457, 7.986, 22.803], [8.834, 8.185, 13.14], [1.835, 5.281, 14.018], [5.293, 6.789, 11.739], [4.2, 2.69, 14.808], [6.843, 0.472, 18.543], [2.997, 9.418, 14.052], [1.652, 6.25, 12.098], [4.484, 2.906, 16.77], [6.865, 3.751, 17.01], [4.842, 1.592, 18.268], [10.376, 2.42, 13.26], [6.419, 5.913, 13.012], [8.467, 4.788, 19.088], [10.522, 10.113, 16.958], [3.421, 3.814, 13.359], [0.158, 6.267, 10.992], [9.05, 1.466, 15.495], [3.408, 6.114, 15.344], [0.774, 7.938, 13.172], [10.182, 4.668, 17.044]]}, "run_times": ["melt and quench of 2 cells with the learned potential PET-MAD, 64 runs (164 atoms): 2,049 to 6,253 s each on 4 vCPUs (AMD EPYC, Intel Xeon).", "r²SCAN relaxation in VASP, 128 runs (164 atoms): 1,185 to 4,456 s each on 16 vCPUs (AMD EPYC, Intel Xeon).", "HSE06 single point in VASP, 4 runs (164 atoms): 1,251 to 1,996 s each on 16 vCPUs (AMD EPYC, Intel Xeon)."]}